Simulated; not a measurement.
{"formula": "ZnTe", "space_group": "F-43m", "property": "point defect", "of": {"defect": "Ti on Zn's site"}, "method": {"name": "HSE06 supercell at one k-point, with the atoms relaxed from where r²SCAN+rVV10 left them after a search in PBEsol, and corrected for its size, with r²SCAN+rVV10's changes of energy in a larger supercell of 128 atoms", "program": "VASP 6.6.1, with our DFT code for the band gap and the permittivities, and pydefect 0.10.1 for the correction", "known_error": "Twelve levels of V to Ni in five semiconductors, none an oxide or halide, lay 0.2 eV too near the valence band on average and up to 0.75; those tests had no larger supercell and no relaxation in the hybrid. This method failed a later check on 3d metals on a host atom's site, though it would have passed without the cases in Ge. It missed 10 of 29 measured levels, and we allowed at most a fifth. With each missed one put at a band edge, it was off by 22% of the gap on average, and a guess of mid-gap by 22%. That leaves out 16 more, which it hadn't settled or hadn't been run for. Of the 14 in hosts other than Ge it missed 1, and was off by 9%, against that guess's 22%."}, "notes": ["Charges from +2 to −4 were calculated, in a supercell of 54 atoms whose images lie 12.9 Å apart. There, at one mean-value k-point, away from Γ, VASP relaxed 28 defect structures with PBEsol, and then, with r²SCAN+rVV10, the best at each charge that the defect held. A relaxation stops, often at its first step in the second functional, once it is predicted to gain under 4 meV more in the first or 8 meV in the second, and that gain is counted. One that runs out of steps may have up to 50 meV left. The size correction (after Kumagai and Oba) uses a static permittivity of 10.3.", "Where Ti has a partly filled d or f shell, its levels are less sure, since its starting structures and spins come from semilocal functionals, and a hybrid too can misplace such a shell.", "Each charge's spin was chosen at a k-point that splits degenerate levels, and in PBEsol unless another came close there, so a higher one may be the true one. Only the nearest neighbours are listed, so longer bonds may be left out.", "The remaining notes are on the crystal's structure and ground state.", "The gap in r²SCAN+rVV10 is typically 20 to 30% too narrow, by our tests.", "With spin–orbit coupling a gap in r²SCAN+rVV10 is usually too narrow, so it needn't be nearer the real one than the gap without."], "caution": "Some of these results are doubtful; see the notes after them.", "values": {"host_band_gap_eV": 2.32, "stable_charges": [1, 0], "transition_levels": [{"charges": "+1/0", "above_valence_band_eV": 0.67, "below_conduction_band_eV": 1.65}], "capture_of_a_carrier": {"charge_before": 1, "captures": "electron", "zero_phonon_line_eV": 1.65, "relaxation_energy_eV": 0.21, "mean_phonon_energy_meV": 20, "huang_rhys_factor": 10.5, "classical_barrier_to_nonradiative_capture_eV": 2.41, "emission_peak_if_radiative_eV": 1.44, "emission_width_at_300_K_eV": 0.25}}, "structure": {"cell": {"a": 6.082}, "sites": [["Zn", "4a", 0, 0, 0], ["Te", "4c", 0.25, 0.25, 0.25]], "relaxed_in": "r²SCAN+rVV10", "starting_structure": "a measured one from the Crystallography Open Database"}, "ground_state": {"method": "r²SCAN+rVV10", "program": "our DFT code", "energy_above_hull_meV_per_atom": 0, "magnetic_order": "none"}, "notes_on_the_results": {"notes": ["VASP then relaxed the perfect cell and seven of the defect's structures in HSE06, on the same lattice but without dispersion forces. The perfect cell's atoms hardly moved. The valence-band top is the perfect cell's highest level, moved by r²SCAN's step from its k-point to the true top, and the gap of 2.3 eV is HSE06's by our DFT code. These values leave out spin–orbit coupling, which narrows the ground state's gap by 0.28 eV.", "With r²SCAN+rVV10, VASP also relaxed the states that are stable or nearly so in a larger supercell, of 128 atoms whose images lie 17.2 Å apart, and corrected them likewise. That changed their energies by −0.01 eV at +2, +0.02 eV at +1, 0.00 eV at 0 and +0.02 eV at −1. HSE06 wasn't run in that cell, and its energies at those charges are given the same changes.", "As the Fermi level rises through the gap, the defect's charge goes from +1 to 0. (+1/0) lies 0.67 eV above the valence-band top and 1.65 eV below the conduction-band bottom. No negative state was found to be stable in the gap (though the crossing (0/−1) lies only 0.42 eV inside the conduction band).", "Counting from the valence-band top, the study from r²SCAN+rVV10's energies, in the same gap, has (+2/+1) at 0.15 eV; (+1/0) at 0.77 eV.", "At a charge of +1, with one unpaired electron and 88% of the atoms' spin on one Ti, it has 4 Te at 2.67 Å, where Zn had 4 Te at 2.63 Å. At a charge of 0, with two unpaired electrons and 92% of the atoms' spin on one Ti, it has 4 Te at 2.72 Å, where Zn had 4 Te at 2.63 Å.", "The defect's own relaxation in HSE06 gained 0.01 eV at +2, 0.01 eV at +1, 0.01 eV at 0, 0.01 eV at −1, 0.01 eV at −2 and 0.01 eV at −4.", "At a charge of +1 the defect can capture an electron from the conduction-band bottom, which frees 1.65 eV. The atoms then move, by 2.0 amu^½ Å in mass-weighted distance, and give 0.21 eV to phonons, so the emission peaks at 1.44 eV. Of that relaxation, 0.05 eV is the correction for the cell's size, mostly for the ions' polarisation beyond it. The motion and its forces are only those within the cell. By the forces that set off that motion, the phonons' mean energy is 20 meV, and so the Huang–Rhys factor is 11. That makes the band 0.16 eV wide at half its height in the cold, and 0.25 eV at 300 K. The two states' parabolas cross 2.4 eV up, which is the classical barrier to capture without light. Any error in HSE06's gap passes into these energies. Stiff modes rule the phonons' mean energy, so the Huang–Rhys factor is a lower bound. This isn't the light of a transition within Ti's own d or f shells, which wasn't calculated. In our one test, HSE06 put the emission of C in GaN 0.6 eV too low.", "The functionals r²SCAN+rVV10, HSE06 and DD-RSH-CAM agree that this defect can turn positive (a donor level), but not on its charges: in r²SCAN+rVV10 it is stable at a charge of +2, +1 and 0; in HSE06 and DD-RSH-CAM at +1 and 0. A level counts here however deep it is, and needn't dope the crystal. The one level that can be compared is (+1/0): r²SCAN+rVV10, HSE06 and DD-RSH-CAM put it 33%, 29% and 31% of the way up their gaps, and differ by 4% of the gap. These results aren't independent: each hybrid starts from r²SCAN+rVV10's structures and spins and tries no other charge, and r²SCAN+rVV10 takes HSE06's band edges.", "Across a series of dopants on Zn's site in this crystal, r²SCAN+rVV10 and HSE06 agree on the trend of the levels that both give as values. Among 5 dopants, 13 pairs of those levels have the same charges and lie at least 5% of the gap apart in some functional, and both put 13 of these pairs in the same order. That leaves out any level that one of them doesn't settle, on which they may agree less. On whether a dopant can turn positive, negative, both or neither anywhere in the gap, they agree for 4 of the 5 whose stable charges both give. DD-RSH-CAM has too few of those levels to be compared."]}, "run_times": {"this_property": ["Our DFT code, r²SCAN single point, 2 runs (2 atoms): 4 s (6×6×6 k-mesh) and 5 s (9×9×9 k-mesh) on 4 vCPUs (AMD EPYC).", "Our DFT code, r²SCAN single point with band energies, 3 runs (2 atoms): from 3 s (6×6×6 k-mesh, bands at 9 k-points) to 4 s (6×6×6 k-mesh, bands at 45 k-points) on 4 vCPUs (AMD EPYC), summing to 10 s.", "Our DFT code, HSE06 single point with band energies (2 atoms, 6×6×6 k-mesh, bands at 3 k-points): 14 s on 16 vCPUs (AMD EPYC).", "Our DFT code, r²SCAN DFPT Γ-point phonons, permittivity and Born charges with their ground state (2 atoms, 7×7×7 k-mesh, further k-points of its own for the field's response): 13 s on 4 vCPUs (AMD EPYC).", "pydefect, finite-size charge corrections, 39 runs: 1 to 4 s each on 4 vCPUs, summing to 97 s.", "Its runs, timed or not, include those on the perfect crystal, and the semilocal search for the defect's structures."]}}